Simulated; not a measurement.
{"formula": "RuIrPdPt", "space_group": "P4mm", "property": "surface energy and work function", "of": {"face": "(1 0 1)", "terminations": ["half a plane of Ru, with Pt at 0.64 Å beneath it as cut", "half a plane of Ru, with Ir at 0.70 Å beneath it as cut"]}, "method": {"name": "r²SCAN on a slab", "program": "dft", "known_error": "In our r²SCAN tests, work functions were 0.2 eV too low on average and up to 0.7 (37 faces of 16 crystals), and five elements' mean surface energies within 21% of measurement; compounds' are untested."}, "notes": ["The surface stress is rough: in our test on one face of a metal, it went from 0.8 to 1.9 N/m with the mesh and the thickness.", "The cut leaves half of one plane on each side, and a face that ends in a whole plane can have very different values.", "The cut breaks 8.9 Ir–Pd (2.78 Å), 8.9 Pd–Pt (2.83 Å), 8.9 Ru–Ir (2.61 Å), 8.9 Ru–Pt (2.74 Å), 4.4 Ir–Ir (2.72 Å), 4.4 Pd–Pd (2.72 Å), 4.4 Pt–Pt (2.72 Å) and 4.4 Ru–Ru (2.72 Å) bonds per nm², for the two new faces together.", "The slab's two sides differ, so its energy and stress are their means, and any pair of numbers is in the order of the terminations.", "The slab is bare and stoichiometric. A learned potential (PET-OMat) chose its cut and starting positions, from which r²SCAN relaxed it, with its middle held. A reconstruction may have been missed, and no other thickness was tried.", "The values leave out spin–orbit coupling."], "structure": {"cell": {"a": 2.722, "c": 7.804}, "sites": [["Ru", "1a", 0, 0, 0], ["Ir", "1b", 0.5, 0.5, 0.2267], ["Pd", "1a", 0, 0, 0.4844], ["Pt", "1b", 0.5, 0.5, 0.75]], "relaxed_in": "r²SCAN", "starting_structure": "a calculated one from the Alexandria database", "slab": {"atoms": 48, "thickness_A": 15.4, "surface_cell": {"a": 2.72, "b": 16.53, "gamma": 90.0}}}, "values": {"mean_surface_energy_J_per_m2": 2.47, "work_function_eV": [4.97, 4.92], "mean_tensile_surface_stress_averaged_over_directions_N_per_m": 3.2, "outer_atoms_move_out_from_slab_middle_A": [{"Ru": -0.16}, {"Ru": -0.18}]}, "ground_state": {"method": "r²SCAN", "program": "dft", "energy_above_hull_meV_per_atom": 17, "magnetic_order": "none"}, "notes_on_the_results": {"notes": ["Another cut of this face gives 2.47 J/m², as the mean of its two sides."]}, "run_times": {"this_property": ["The learned potential PET-OMat, first guess at the structure, which DFT may not use (4 atoms): 13 s on 4 vCPUs (AMD EPYC).", "The learned potential PET-OMat, screening and relaxations of candidate slabs, 3 runs (at most 112 atoms): from 30 s (1 face) to 1.9 min (14 faces) on 16 vCPUs, summing to 3.2 min.", "r²SCAN relaxation in a fixed cell (8 atoms, 196 k-points, cell with vacuum, 4 steps): 41 s on 4 vCPUs (Intel Xeon).", "r²SCAN relaxation in a fixed cell, 4 runs (cell with vacuum): from 37 s (24 atoms, 70 k-points, 5 steps) to 4.5 min (48 atoms, 42 k-points, 5 steps) on 16 vCPUs, summing to 7.3 min.", "r²SCAN single point, 6 runs: from 53 s (4 atoms, 3,600 k-points) to 3.0 min (8 atoms, 2,080 k-points) on 4 vCPUs (Intel Xeon), summing to 11 min.", "r²SCAN single point, 4 runs (cell with vacuum): from 51 s (24 atoms, 140 k-points) to 3.2 min (48 atoms, 80 k-points) on 16 vCPUs, summing to 6.8 min.", "Together these used 5.4 vCPU-hours.", "These runs were for 5 cuts of its faces together."]}}